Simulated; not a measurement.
{"formula": "SrB4O7", "space_group": "Pmn2_1", "property": "electric field gradients and quadrupole couplings", "method": {"name": "r²SCAN", "program": "dft", "known_error": "In our tests on 74 crystals, 83 quadrupole couplings of various elements lay typically 10% from the measured ones, and within 25% four times in five, though small ones can be far off."}, "notes": ["The gradients are for atoms at rest. Vzz is the tensor's principal value of largest size. A coupling is the size of eQVzz/h, for the isotope's tabulated quadrupole moment Q (Stone, IAEA, INDC(NDS)-0833, 2021). A site's number counts its element's sites in the structure's order.", "The remaining notes are on the crystal's structure and ground state.", "The gap in r²SCAN is typically 20 to 30% too narrow, by our tests."], "caution": "Some of these results are doubtful; see the notes after them.", "structure": {"cell": {"a": 10.719, "b": 4.429, "c": 4.238}, "sites": [["Sr", "2a", 0, 0.2115, 0], ["B", "4b", 0.1217, 0.674, 0.4704], ["B", "4b", 0.249, 0.8218, 0.9952], ["O", "2a", 0, 0.7723, 0.5761], ["O", "4b", 0.1355, 0.7264, 0.1342], ["O", "4b", 0.1414, 0.357, 0.5418], ["O", "4b", 0.2223, 0.868, 0.6381]], "relaxed_in": "r²SCAN", "starting_structure": "a measured one from the Crystallography Open Database"}, "values": {"sites": {"Sr": {"Vzz_1e21_V_per_m2": 2.96, "asymmetry": 0.75, "isotope": "87Sr", "quadrupole_coupling_size_MHz": 21.9, "highest_NQR_line_MHz": 3.47}, "B1": {"Vzz_1e21_V_per_m2": 0.84, "asymmetry": 0.27, "Vzz_axis": "towards a neighbouring O", "isotope": "11B", "quadrupole_coupling_size_MHz": 0.824, "highest_NQR_line_MHz": 0.417}, "B2": {"Vzz_1e21_V_per_m2": -0.97, "asymmetry": 0.81, "Vzz_axis": "at 29° to its shortest bond (to O)", "isotope": "11B", "quadrupole_coupling_size_MHz": 0.947, "highest_NQR_line_MHz": 0.523}, "O1": {"Vzz_1e21_V_per_m2": 10.6, "asymmetry": 0.58, "isotope": "17O", "quadrupole_coupling_size_MHz": 6.56, "highest_NQR_line_MHz": 1.86}, "O2": {"Vzz_1e21_V_per_m2": 9.5, "asymmetry": 0.52, "isotope": "17O", "quadrupole_coupling_size_MHz": 5.88, "highest_NQR_line_MHz": 1.68}, "O3": {"Vzz_1e21_V_per_m2": 9.65, "asymmetry": 0.41, "isotope": "17O", "quadrupole_coupling_size_MHz": 5.97, "highest_NQR_line_MHz": 1.74}, "O4": {"Vzz_1e21_V_per_m2": -11.8, "asymmetry": 0.14, "isotope": "17O", "quadrupole_coupling_size_MHz": 7.31, "highest_NQR_line_MHz": 2.18}}}, "ground_state": {"method": "r²SCAN", "program": "dft", "energy_above_hull_meV_per_atom": 0, "magnetic_order": "none"}, "notes_on_the_results": {"notes": ["By Löwdin's projections, B1's p orbital along the axis of Vzz holds 0.57 electrons, and the two across it 0.60 each on average; B2's p orbital along the axis of Vzz holds 0.62 electrons, and the two across it 0.57 each on average. These counts move charge from anions to cations, so they compare only between sites with like neighbours, and to about 0.03 electron. So small an imbalance says little about the gradient.", "Where the asymmetry is near 1, Vzz's sign and axis say little."]}, "run_times": {"this_property": ["r²SCAN single point with electric field gradients (24 atoms, 196 k-points): 11 s on 4 vCPUs (AMD EPYC).", "r²SCAN single point (24 atoms, 196 k-points): 17 s on 4 vCPUs (AMD EPYC).", "Together these used 1.9 vCPU-minutes."]}}